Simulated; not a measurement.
{"formula": "LaMgCu", "space_group": "C2/m", "property": "plasma frequency and Fermi velocity", "method": {"name": "r²SCAN", "program": "The DFT code and BoltzTraP2 26.3.1", "known_error": "In our tests on 28 metals, its plasma frequencies missed the measured ones by 13% in the median and were mostly too high, most of all in the magnets Fe and FeSn, at 1.7 and 2.6 times the measured."}, "notes": ["BoltzTraP2 interpolated the bands from 1148 irreducible k-points. The sums over the Fermi surface are at 300 K, without spin–orbit coupling. The plasma frequency is Drude's, unscreened. All electrons are taken to have one mean free path λ, which isn't calculated. Correlations that make electrons heavier are left out."], "caution": "The crystal's structure or ground state is in some doubt; see the notes after the results.", "structure": {"cell": {"a": 12.476, "b": 4.445, "c": 5.419, "beta": 100.7}, "sites": [["La", "4i", 0.1283, 0, 0.3051], ["Mg", "4i", 0.4105, 0, 0.2082], ["Cu", "4i", 0.2238, 0, 0.8652]], "relaxed_in": "r²SCAN", "starting_structure": "a calculated one from the Alexandria database"}, "values": {"plasma_frequency_eV": 3.23, "rms_fermi_velocity_1e5_m_per_s": 3.68, "resistivity_times_mean_free_path_1e-16_ohm_m2": 18.4, "lowest_plasma_frequency_eV": 2.35, "highest_plasma_frequency_eV": 4.0, "resistivity_times_mean_free_path_along_best_axis_1e-16_ohm_m2": 13.0, "resistivity_times_mean_free_path_along_worst_axis_1e-16_ohm_m2": 32.3}, "ground_state": {"method": "r²SCAN", "program": "dft", "energy_above_hull_meV_per_atom": 24, "magnetic_order": "none"}, "notes_on_the_results": {"notes": ["The plasma frequency is 4.00 eV along b, 3.14 at 14° from the normal to the bc plane and 2.35 at 14° from c, with a root mean square of 3.23. On their own k-mesh, these sums have 0.73 states per eV and atom at the Fermi level.", "The resistivity times λ is 13.0 × 10⁻¹⁶ Ω m² along b, 18.0 at 16° from the normal to the bc plane and 32.3 at 16° from c, with a harmonic mean of 18.4.", "The remaining notes are on the crystal's structure and ground state.", "Another structure of this formula, one from the Materials Project in space group P-62m, lies 15 meV per atom below the crystal."]}, "run_times": {"this_property": ["r²SCAN single point with band energies, 5 runs (6 atoms, 360 k-points): from 12 s (bands at 164 k-points) to 42 s (bands at 1,148 k-points) on 16 vCPUs (Intel Xeon), summing to 2.0 min.", "BoltzTraP2, band interpolation and Boltzmann transport, 3 runs (6 atoms, 4 bands): from 3 s (164 irreducible k-points) to 6 s (1,148 irreducible k-points) on 4 vCPUs (Intel Xeon), summing to 12 s.", "Together these used 33 vCPU-minutes."]}}